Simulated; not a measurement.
{"formula": "Ca5MgCu4", "space_group": "C2/m", "property": "relaxed structure and formation energy", "method": {"name": "r²SCAN", "program": "dft", "known_error": "On alloys and other crystals with few anions or none in our tests, it missed measured formation enthalpies by 0.05 eV per atom and volumes by 1.5% on average. Its competing phases and elements may have used any of our builds. Put on one zero, their energies agreed within 0.13 meV per atom in nine of ten, but about one magnetic run in fifty ended in another state."}, "notes": ["A learned potential took the relaxation's first steps, and DFT finished it. No distortion of lower symmetry was looked for, except any that an order of spins or orbitals brings, so the crystal may be unstable against one.", "The hull is built from a list of measured and predicted phases of these elements, in the same method. Most of those were relaxed by a learned potential and then loosely by DFT, which in a few left the potential's cell as it was.", "In our tests the cohesive energies of 22 transition metals missed by 0.4 eV per atom on average, and a compound carries its elements' errors in proportion.", "The states at the Fermi level are averaged over about 0.1 eV.", "A label such as Ca1 counts that element's sites, in the structure's order.", "The formation energy is relative to fcc Ca, hcp Mg and fcc Cu.", "Our list of phases has no other structure of this formula, so none was compared."], "values": {"formation_energy_eV_per_atom": -0.048, "energy_above_hull_meV_per_atom": 60, "cohesive_energy_eV_per_atom": 2.82, "band_gap_eV": 0.0, "states_at_fermi_level_per_eV_per_atom": 0.61, "unenhanced_sommerfeld_coefficient_mJ_per_K2_per_mol_of_atoms": 1.44, "density_g_per_cm3": 2.96, "volume_Å3_per_atom": 26.83, "magnetic_order": "none", "dimensions_of_bonding": 3, "is_polar": false, "nearest_neighbours_Å": {"Cu–Cu": 2.48, "Mg–Cu": 2.57, "Ca–Cu": 2.93}, "neighbours": {"Ca1": "6 Cu (4 at 3.13 and 2 at 3.14 Å), 2 Mg at 3.81 Å and 4 Ca at 3.91 Å", "Ca2": "4 Cu (2 at 2.93, 1 at 3.01 and 1 at 3.19 Å) and 7 Ca at 3.63 to 3.91 Å", "Ca3": "4 Cu (1 at 2.93, 2 at 3.08 and 1 at 3.33 Å), 2 Mg at 3.33 Å and 1 Ca at 3.72 Å", "Mg": "6 Cu (2 at 2.57 and 4 at 2.70 Å) and 4 Ca at 3.33 Å", "Cu1": "2 Cu at 2.48 Å, 1 Mg at 2.57 Å and 6 Ca at 2.93 to 3.19 Å", "Cu2": "2 Cu at 2.48 Å, 2 Mg at 2.70 Å and 5 Ca at 2.93 to 3.33 Å"}, "lowest_mixture_of_other_formulas": [{"formula": "CaCu", "space_group": "P2_1/m", "share_of_atoms": 0.7, "formation_energy_eV_per_atom": -0.108, "structure_is_from": "the Materials Project"}, {"formula": "Ca2Cu", "space_group": "Pnma", "share_of_atoms": 0.15, "formation_energy_eV_per_atom": -0.084, "structure_is_from": "the Materials Project"}, {"formula": "CaMg2", "space_group": "P6_3/mmc", "share_of_atoms": 0.15, "formation_energy_eV_per_atom": -0.131, "structure_is_from": "the Materials Project"}], "energy_above_that_mixture_meV_per_atom": 60}, "structure": {"cell": {"a": 18.341, "b": 4.139, "c": 7.619, "beta": 111.92}, "sites": [["Ca", "2a", 0, 0, 0], ["Ca", "4i", 0.3086, 0, 0.9067], ["Ca", "4i", 0.353, 0, 0.4682], ["Mg", "2c", 0, 0, 0.5], ["Cu", "4i", 0.1235, 0, 0.8056], ["Cu", "4i", 0.4571, 0, 0.2546]], "relaxed_in": "r²SCAN", "before_relaxation": {"source": "a calculated one from the Alexandria database", "space_group": "C2/m", "cell": {"a": 18.125, "b": 4.144, "c": 7.695, "beta": 110.89}, "sites": [["Ca", "2a", 0, 0, 0], ["Ca", "4i", 0.3103, 0, 0.9082], ["Ca", "4i", 0.3489, 0, 0.4639], ["Mg", "2c", 0, 0, 0.5], ["Cu", "4i", 0.1255, 0, 0.8042], ["Cu", "4i", 0.4604, 0, 0.2555]]}}, "notes_on_the_results": {"notes": ["No lower state came from starting with parallel or opposed spins."]}, "run_times": {"relaxation_and_ground_state": ["The learned potential PET-MAD, first guess at the structure, which DFT may not use (10 atoms): 13 s on 4 vCPUs (AMD EPYC).", "r²SCAN single point, 2 runs (10 atoms): 12 s (135 k-points, light settings) and 48 s (36 k-points, spin-polarised) on 4 vCPUs (AMD EPYC).", "r²SCAN single point, 9 runs (10 atoms): from 11 s to 22 s (both of those: 135 k-points, spin-polarised, light settings) on 16 vCPUs, summing to 2.1 min.", "r²SCAN relaxation, 2 runs (10 atoms): 12 s (135 k-points, 5 steps) and 24 s (405 k-points, 4 steps) on 16 vCPUs (AMD EPYC).", "r²SCAN single point with band energies (10 atoms, 200 k-points, bands at 241 k-points): 16 s on 16 vCPUs (AMD EPYC).", "Together these used 53 vCPU-minutes."]}}